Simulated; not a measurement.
{"formula": "Sr(ClO3)2", "space_group": "Fdd2", "property": "dielectric response", "method": {"name": "r²SCAN perturbation theory, at 0 K", "program": "dft", "known_error": "In our tests against measurements, in r²SCAN, electronic permittivities of main-group and closed-shell compounds were typically 4% too high (65 crystals)."}, "notes": ["The indices and the reflectance, at normal incidence, hold well below the gap and above the vibrations, and the polarisability is by Clausius and Mossotti's relation. A single permittivity is a mean over directions, and the single index and the reflectance follow from the mean electronic permittivity. The principal indices are listed lowest first, and the birefringence is their spread.", "Tensors have x along a and y in the plane of a and b, and a Born tensor is that of the atom at its site's listed position, with a row for each direction of the field. An element's sites are numbered in the structure's order.", "The listed frequencies are harmonic, at Γ and transverse, with each degenerate set given once, and a negative one is imaginary. Stability away from Γ wasn't calculated.", "The remaining notes are on the crystal's structure and ground state.", "The gap in r²SCAN is typically 20 to 30% too narrow, by our tests."], "caution": "Some of these results are doubtful; see the notes after them.", "values": {"static_permittivity": null, "electronic_permittivity": 2.56, "ionic_permittivity": null, "refractive_index": 1.6, "principal_refractive_indices": [1.571, 1.608, 1.625], "birefringence": 0.054, "reflectance_below_the_gap": 0.053, "electronic_polarisability_Å3_per_formula_unit": 11.1, "static_permittivity_tensor": null, "electronic_permittivity_tensor": [[2.59, 0, 0], [0, 2.64, 0], [0, 0, 2.47]], "born_charges_e": [{"site": "Sr", "mean": 2.77, "tensor": [[2.79, -0.2, 0], [0.12, 2.71, 0], [0, 0, 2.79]]}, {"site": "Cl", "mean": 2.41, "tensor": [[2.43, -0.25, -0.81], [-0.31, 2.74, -0.43], [-0.9, -0.44, 2.06]]}, {"site": "O1", "mean": -1.25, "tensor": [[-1.04, -0.42, -0.13], [-0.62, -1.8, -0.35], [-0.46, -0.75, -0.92]]}, {"site": "O2", "mean": -1.31, "tensor": [[-1.51, 0.41, 0.2], [0.85, -1.58, -0.52], [-0.06, -0.17, -0.82]]}, {"site": "O3", "mean": -1.23, "tensor": [[-1.28, 0.23, 1.22], [0.09, -0.71, -0.06], [0.62, -0.14, -1.71]]}], "infrared_active_frequencies_cm-1": [-13, 28, 50, 84, 86, 109, 109, 122, 128, 131, 136, 141, 143, 145, 160, 162, 171, 183, 198, 205, 470, 470, 475, 505, 512, 513, 614, 621, 621, 893, 900, 914, 956, 958, 970, 1026, 1026, 1033], "permittivity_that_each_adds": null, "other_optical_frequencies_cm-1": [69, 85, 125, 134, 143, 162, 181, 477, 511, 618, 901, 969, 1032], "highest_polar_longitudinal_frequency_cm-1": 1083}, "structure": {"cell": {"a": 11.528, "b": 12.619, "c": 7.466}, "sites": [["Sr", "8a", 0, 0, 0], ["Cl", "16b", 0.0533, 0.2309, 0.6862], ["O", "16b", 0.0116, 0.368, 0.231], ["O", "16b", 0.0407, 0.1927, 0.1297], ["O", "16b", 0.1224, 0.2088, 0.5243]], "relaxed_in": "r²SCAN", "starting_structure": "a calculated one from the Materials Project"}, "ground_state": {"method": "r²SCAN", "program": "dft", "energy_above_hull_meV_per_atom": 115, "magnetic_order": "none"}, "notes_on_the_results": {"notes": ["The static permittivity is too unsure to count as a result. A polar vibration, at 13i cm⁻¹, is too near zero to tell whether the crystal would distort, since for such a vibration a real frequency under 26 cm⁻¹ can't be told from an imaginary one. From the electrons and the real vibrations alone, the static permittivity would be 5.44 along a, 7.00 along b and 5.59 along c, with a mean of 6.01. That leaves out a polar vibration that came out imaginary or at zero, so a real crystal's value may be far higher for a field along that vibration's dipole.", "The lowest optical vibration's kinetic energy is 52% O, 38% Sr and 10% Cl, and the highest one's 65% O and 35% Cl.", "By site, the lowest vibration's kinetic energy is 38% Sr, 22% O3, 19% O1, 11% O2 and 10% Cl."]}, "run_times": {"this_property": ["r²SCAN DFPT Γ-point phonons, permittivity and Born charges with their ground state (18 atoms, 32 k-points, further k-points of its own for the field's response): 71 s on 16 vCPUs (Intel Xeon)."]}}